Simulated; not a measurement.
{"formula": "Ba6Au3Sb", "space_group": "P2_1/m", "property": "orbital make-up of the electronic states", "method": {"name": "r²SCAN, with Löwdin's projections of the states", "program": "our DFT code", "known_error": "In our tests on 61 crystals, our DFT code and VASP agreed within 0.05 eV on a centre and 1 point on a share nine times in ten, but another choice of orbitals often changes a share by 10 to 60% of itself, and typically moves a centre by 0.1 eV, or by 0.3 for an early metal's d and 0.7 for a metal's p."}, "notes": ["Our DFT code projects the states on free atoms' orbitals, made orthogonal by Löwdin's method, and our own script averages over energy, so counts and shares are approximate.", "A shell's centre is the mean energy of the middle 80% of its filled states, over all its element's atoms, and its marks are the means around their 10% and 90% points. Its count includes its share of the bonds, so a formally empty shell has one too.", "Energies are from the Fermi level, and states are counted down to −12 eV, or −17 for Ba 5p, Sb 5s and Sb 5p. A shell may have gaps between its marks, so its centre is a mean and needn't be a level. Weight in a distant band can pull a mark far out, and the centre too.", "Densities of states are of both spins, and are converged to about 5%, except beside narrow peaks and in dips. Those at the Fermi level are averaged over about 0.1 eV, so beside a steep edge they take in its tail.", "The rest of the states lies in shells that aren't named, such as most elements' outer s, or in no orbital, as between the atoms. Most metals' empty p shells aren't projected on, so their neighbours' counts and shares take in part of that weight.", "The empty d shell of Ba is projected on for the shares, and not for the counts.", "The d shell of Ba is wide enough to take in part of the neighbours' states, so its weight at the Fermi level can be too high.", "These states are calculated without spin–orbit coupling, which would split Au 5d, Ba 5p and Sb 5p."], "values": {"filled_shells": {"Ba 5p": {"electrons_per_atom": 6.0, "centre_eV": -14.49, "lower_mark_eV": -14.7, "upper_mark_eV": -14.3}, "Au 5d": {"electrons_per_atom": 9.9, "centre_eV": -4.77, "lower_mark_eV": -4.9, "upper_mark_eV": -4.6}, "Sb 5s": {"electrons_per_atom": 1.8, "centre_eV": -8.67, "lower_mark_eV": -8.8, "upper_mark_eV": -8.1}, "Sb 5p": {"electrons_per_atom": 4.9, "centre_eV": -1.88, "lower_mark_eV": -2.4, "upper_mark_eV": -1.1}}, "states_at_the_fermi_level_per_eV_per_atom": 0.59, "mean_states_per_eV_per_atom_in_ranges_from_the_fermi_level": {"−1.5 to 0 eV": 0.44, "−0.3 to 0 eV": 0.64, "0 to 0.3 eV": 0.73, "0 to 1.5 eV": 1.21}, "shares_at_the_fermi_level_percent": {"Ba 5d": 65, "Sb 5p": 4, "Au 5d": 1, "the rest": 30}, "states_at_the_fermi_level_per_eV_per_atom_of_its_element": {"Ba 5d": 0.64, "Au 5d": 0.02, "Sb 5s": 0.02, "Sb 5p": 0.22}}, "structure": {"cell": {"a": 13.369, "b": 4.833, "c": 13.805, "beta": 107.85}, "sites": [["Ba", "2e", 0.0247, 0.25, 0.3888], ["Ba", "2e", 0.1045, 0.25, 0.9381], ["Ba", "2e", 0.3806, 0.25, 0.5405], ["Ba", "2e", 0.5789, 0.25, 0.9012], ["Ba", "2e", 0.696, 0.25, 0.2424], ["Ba", "2e", 0.7654, 0.25, 0.7291], ["Au", "2e", 0.0628, 0.25, 0.1658], ["Au", "2e", 0.3456, 0.25, 0.9234], ["Au", "2e", 0.816, 0.25, 0.4982], ["Sb", "2e", 0.4497, 0.25, 0.3074]], "relaxed_in": "r²SCAN", "starting_structure": "a calculated one from the Alexandria database"}, "ground_state": {"method": "r²SCAN", "program": "our DFT code", "energy_above_hull_meV_per_atom": 41, "magnetic_order": "none"}, "notes_on_the_results": {"notes": ["Within 1.5 eV of the Fermi level the density of states, per eV and atom and averaged over about 0.1 eV, is highest (1.71) at +0.90 eV. Within 1.5 eV of the Fermi level it is lowest (0.14) at the lower end of that range."]}, "run_times": {"this_property": ["Our DFT code, r²SCAN single point with density of states, 2 runs (20 atoms, 72 k-points, 420-point k-mesh for the density of states): 1.8 to 4.7 min each on 16 vCPUs.", "Of these, the runs added for the analysis of the shells (methods run: r²SCAN) used 75 vCPU-minutes.", "Of these, the runs added for the analysis of the Fermi level (methods run: r²SCAN) used 29 vCPU-minutes.", "A calculation may also rest on runs that weren't added for it."]}}